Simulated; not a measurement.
{"formula": "SnO2", "space_group": "P4_2/mnm", "property": "point defect", "of": {"defect": "N on O's site"}, "method": {"name": "HSE06 supercell at one k-point, with the atoms relaxed from where r²SCAN left them after a search in PBEsol, and corrected for its size, with r²SCAN's changes of energy in a larger supercell of 144 atoms", "program": "VASP 6.6.1, with our DFT code for the band gap and the permittivities, and pydefect 0.10.1 for the correction", "known_error": "Only two deep acceptors' levels were checked, which were 0.06 and 0.13 eV deeper than measured; those tests had no larger supercell and no relaxation in the hybrid."}, "notes": ["Charges from +1 to −1 were calculated, in a supercell of 72 atoms whose images lie 9.5 Å apart. There, at one mean-value k-point, away from Γ, VASP relaxed eight defect structures with PBEsol, and then, with r²SCAN, the best at each charge that the defect held. A relaxation stops, often at its first step in the second functional, once it is predicted to gain under 4 meV more in the first or 8 meV in the second, and that gain is counted. One that runs out of steps may have up to 50 meV left. The size correction (after Kumagai and Oba) uses a static permittivity of 9.6 to 11.9 by axis.", "Only the nearest neighbours are listed, so longer bonds may be left out.", "The remaining notes are on the crystal's structure and ground state.", "The gap of an oxide of Zn, Cd, In or tetravalent Sn in r²SCAN is often half the real one."], "caution": "Some of these results are doubtful; see the notes after them.", "values": {"host_band_gap_eV": 2.84, "stable_charges": [0, -1], "further_charges_may_be_stable": true, "transition_levels": [{"charges": "0/-1", "above_valence_band_eV": 2.5, "below_conduction_band_eV": 0.34}], "capture_of_a_carrier": {"charge_before": -1, "captures": "hole", "zero_phonon_line_eV": 2.5, "relaxation_energy_eV": 1.06, "mean_phonon_energy_meV": 56, "huang_rhys_factor": 18.9, "classical_barrier_to_nonradiative_capture_eV": 0.49, "emission_peak_if_radiative_eV": 1.44, "emission_width_at_300_K_eV": 0.64}}, "structure": {"cell": {"a": 4.76, "c": 3.201}, "sites": [["Sn", "2a", 0, 0, 0], ["O", "4f", 0.3059, 0.3059, 0]], "relaxed_in": "r²SCAN", "starting_structure": "a measured one from the Crystallography Open Database"}, "ground_state": {"method": "r²SCAN", "program": "our DFT code", "energy_above_hull_meV_per_atom": 0, "magnetic_order": "none"}, "notes_on_the_results": {"notes": ["VASP then relaxed the perfect cell and three of the defect's structures in HSE06, on the same lattice. The perfect cell's atoms hardly moved. The valence-band top is the perfect cell's highest level, moved by r²SCAN's step from its k-point to the true top, and the gap of 2.8 eV is HSE06's by our DFT code. These values leave out spin–orbit coupling, which hardly changes the ground state's gap.", "The study in r²SCAN has these doubts. At a charge of +1, but for the move of the valence-band top to HSE06's, holes are bound hardly more deeply than in the perfect crystal, if at all, and may lie on the host. So that charge isn't counted. Whether a charge more positive than 0 is stable isn't known, since that turns on an energy that this method can't give. The hybrid started only from its structures, so a level beside a charge of +1 isn't settled here either.", "With r²SCAN, VASP also relaxed the states that are stable or nearly so in a larger supercell, of 144 atoms whose images lie 13.5 Å apart, and corrected them likewise. That changed their energies by +0.01 eV at +1, 0.00 eV at 0 and +0.03 eV at −1. HSE06 wasn't run in that cell, and its energies at those charges are given the same changes.", "As the Fermi level rises through the gap, the defect's charge goes from 0 to −1. (0/−1) lies 2.50 eV above the valence-band top and 0.34 eV below the conduction-band bottom. No positive state was found to be stable in the gap.", "Counting from the valence-band top, the study from r²SCAN's energies, in the same gap, has (+1/0) at 0.08 eV; (0/−1) at 2.57 eV. Not all of that study's levels are settled.", "At a charge of −1, it has 3 Sn at 2.00 Å, where O had 3 Sn at 2.06 Å. At a charge of 0, with one unpaired electron and 83% of the atoms' spin on one N, it has 3 Sn at 2.11 Å, where O had 3 Sn at 2.06 Å.", "The defect's own relaxation in HSE06 gained 0.15 eV at +1, 0.00 eV at 0 and 0.01 eV at −1.", "At a charge of −1 the defect can capture a hole from the valence-band top, which frees 2.50 eV. The atoms then move, by 2.3 amu^½ Å in mass-weighted distance, and give 1.06 eV to phonons, so the emission peaks at 1.44 eV. Of that relaxation, 0.32 eV is the correction for the cell's size, mostly for the ions' polarisation beyond it. The motion and its forces are only those within the cell. By the forces that set off that motion, the phonons' mean energy is 56 meV, and so the Huang–Rhys factor is 19. That makes the band 0.58 eV wide at half its height in the cold, and 0.64 eV at 300 K. The two states' parabolas cross 0.49 eV up, which is the classical barrier to capture without light. Any error in HSE06's gap passes into these energies. Stiff modes rule the phonons' mean energy, so the Huang–Rhys factor is a lower bound. In our one test, HSE06 put the emission of C in GaN 0.6 eV too low.", "HSE06 often makes so wide a gap too narrow, by a few tenths of an eV or, in the widest, by over 2 eV, so levels may lie further from one edge or both than is given, and one just inside the true gap may be missed."]}, "run_times": {"this_property": ["Our DFT code, r²SCAN single point (6 atoms, 175 k-points): 2 s on 4 vCPUs (AMD EPYC).", "Our DFT code, HSE06 single point (6 atoms, 175 k-points): 9 s on 16 vCPUs (AMD EPYC).", "Our DFT code, r²SCAN single point with band energies (6 atoms, 250 k-points, bands at 4 k-points): 5 s on 4 vCPUs (AMD EPYC).", "Our DFT code, r²SCAN DFPT Γ-point phonons, permittivity and Born charges with their ground state (6 atoms, 192 k-points, further k-points of its own for the field's response): 4 s on one H100 GPU.", "pydefect, finite-size charge corrections, 13 runs: 2 to 3 s each on 4 vCPUs, summing to 28 s.", "Its runs, timed or not, include those on the perfect crystal, and the semilocal search for the defect's structures."]}}